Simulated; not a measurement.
{"formula": "Sr2CaSe3", "space_group": "Immm", "property": "dielectric response", "method": {"name": "r²SCAN perturbation theory for the field, and r²SCAN+rVV10 finite displacements for the vibrations, at 0 K", "program": "dft", "known_error": "In our tests against measurements, in r²SCAN, electronic permittivities of main-group and closed-shell compounds were typically 4% too high (65 crystals), and static ones under 20 were 4% off (85, mostly measured at room temperature)."}, "notes": ["The indices and the reflectance, at normal incidence, hold well below the gap and above the vibrations, and the polarisability is by Clausius and Mossotti's relation. A single permittivity is a mean over directions, and the single index and the reflectance follow from the mean electronic permittivity. The principal indices are listed lowest first, and the birefringence is their spread.", "Tensors have x along a and y in the plane of a and b, and a Born tensor is that of the atom at its site's listed position, with a row for each direction of the field. An element's sites are numbered in the structure's order.", "The listed frequencies are harmonic, at Γ and transverse, with each degenerate set given once. Stability away from Γ wasn't calculated.", "The remaining notes are on the crystal's structure and ground state.", "The gap in r²SCAN+rVV10 is typically 20 to 30% too narrow, by our tests."], "structure": {"cell": {"a": 4.332, "b": 6.15, "c": 13.011}, "sites": [["Sr", "4i", 0, 0, 0.3326], ["Ca", "2a", 0, 0, 0], ["Se", "2d", 0.5, 0, 0.5], ["Se", "4j", 0.5, 0, 0.1593]], "relaxed_in": "r²SCAN+rVV10", "starting_structure": "a calculated one from the Alexandria database"}, "values": {"static_permittivity": 10.8, "electronic_permittivity": 4.85, "ionic_permittivity": 5.94, "refractive_index": 2.2, "principal_refractive_indices": [2.201, 2.202, 2.203], "birefringence": 0.002, "reflectance_below_the_gap": 0.141, "electronic_polarisability_Å3_per_formula_unit": 23.3, "static_permittivity_tensor": [[10.5, 0, 0], [0, 11.4, 0], [0, 0, 10.5]], "electronic_permittivity_tensor": [[4.85, 0, 0], [0, 4.85, 0], [0, 0, 4.85]], "born_charges_e": [{"site": "Sr", "mean": 2.35, "tensor": [[2.31, 0, 0], [0, 2.34, 0], [0, 0, 2.39]]}, {"site": "Ca", "mean": 2.34, "tensor": [[2.42, 0, 0], [0, 2.34, 0], [0, 0, 2.26]]}, {"site": "Se1", "mean": -2.34, "tensor": [[-2.3, 0, 0], [0, -2.4, 0], [0, 0, -2.34]]}, {"site": "Se2", "mean": -2.35, "tensor": [[-2.38, 0, 0], [0, -2.31, 0], [0, 0, -2.35]]}], "infrared_active_frequencies_cm-1": [103, 106, 131, 142, 147, 156, 161, 163, 193], "permittivity_that_each_adds": [0.35, 0.25, 0.75, 1.2, 0.27, 0.79, 0.63, 1.38, 0.33], "other_optical_frequencies_cm-1": [95, 96, 127, 130, 151, 166], "highest_polar_longitudinal_frequency_cm-1": 236}, "ground_state": {"method": "r²SCAN+rVV10", "program": "dft", "energy_above_hull_meV_per_atom": 14, "magnetic_order": "none"}, "notes_on_the_results": {"notes": ["Of the 5.94 that the ions add to the mean permittivity, 1.38 comes from the vibration at 163 cm⁻¹ (kinetic energy 69% Ca and 27% Se), 1.20 from that at 142 cm⁻¹ (84% Ca and 16% Se) and 0.79 from that at 156 cm⁻¹ (72% Se and 27% Sr). The lowest vibration that adds 0.1 or more is at 103 cm⁻¹ (74% Se and 20% Sr), and adds 0.35. The polar vibrations' mean frequency, weighted by what each adds and taken over inverse squares, is 144 cm⁻¹.", "The lowest optical vibration's kinetic energy is 54% Sr and 46% Se, and the highest one's 89% Ca.", "The structure's symmetry forbids piezoelectricity."]}, "run_times": {"this_property": ["r²SCAN+rVV10 finite-difference Γ-point phonons with their ground state (6 atoms, 48 k-points): 28 s on 16 vCPUs (Intel Xeon).", "r²SCAN DFPT permittivity and Born charges with their ground state (6 atoms, 48 k-points, further k-points of its own for the field's response): 42 s on 4 vCPUs (AMD EPYC).", "Together these used 10 vCPU-minutes."]}}